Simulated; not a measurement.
{"formula": "LiPuF6", "space_group": "R-3", "property": "electric field gradients and quadrupole couplings", "method": {"name": "r²SCAN+U (U = 1 eV on Pu)", "program": "dft", "known_error": "In our tests on 74 crystals, none a known magnet or with a U, 83 quadrupole couplings lay typically 10% from the measured ones, but small ones can be far off, and in four salts with nearly degenerate d orbitals Fe's Mössbauer splittings were mostly 1.6 to 3 times too large."}, "notes": ["The gradients are for atoms at rest. Vzz is the tensor's principal value of largest size. A coupling is the size of eQVzz/h, for the isotope's tabulated quadrupole moment Q (Stone, IAEA, INDC(NDS)-0833, 2021).", "Spin–orbit coupling is left out, which can move the gradients at and beside Pu. In our tests it moved some heavy elements' by next to nothing, and Bi's in Bi₂Se₃ by over half.", "The gradients are those of the magnetic state, whose order, uneven filling of the orbitals or slight distortion can give a site a gradient or an asymmetry that the structure's symmetry forbids. Where it makes a site's atoms differ, the largest is given. An NQR line leaves out the hyperfine field of that order, which would split it.", "The remaining notes are on the crystal's structure and ground state.", "r²SCAN+U can choose the wrong magnetic order, or give one to a crystal that really has none."], "caution": "The crystal's structure or ground state is in some doubt; see the notes after the results.", "values": {"sites": {"Li": {"Vzz_1e21_V_per_m2": -0.012, "asymmetry": 0.0, "Vzz_axis": "along c", "isotope": "7Li", "quadrupole_coupling_size_MHz": 0.011, "highest_NQR_line_MHz": 0.006}, "Pu": {"Vzz_1e21_V_per_m2": null}, "F": {"Vzz_1e21_V_per_m2": 8.43, "asymmetry": 0.1}}}, "structure": {"cell": {"a": 5.173, "c": 14.263}, "sites": [["Li", "3a", 0, 0, 0], ["Pu", "3b", 0, 0, 0.5], ["F", "18f", 0.0073, 0.3663, 0.7494]], "relaxed_in": "r²SCAN+U (U = 1 eV on Pu)", "starting_structure": "a calculated one from the Alexandria database"}, "ground_state": {"method": "r²SCAN+U", "program": "dft", "energy_above_hull_meV_per_atom": 0, "magnetic_order": "ferromagnetic", "kind_of_order_is_decided_in_this_method": false}, "notes_on_the_results": {"notes": ["In 10²¹ V/m², Vzz comes out as −2.78 (asymmetry 0.00) at Pu. That isn't given as a value, since the f shell may be partly filled, and this calculation can't be relied on for which of its orbitals are filled.", "The remaining notes are on the crystal's structure and ground state.", "The ground state's moments on plutonium are the spins alone, without the orbital moments that spin–orbit coupling brings. The real moments on plutonium, and their order, may be quite different, or they may vanish.", "The magnetic order is undecided, since the lowest states are too close to rank with confidence.", "The electrons with a U may settle in several states, and this is the lowest that a search found in this cell."]}, "run_times": {"this_property": ["r²SCAN+U single point with electric field gradients (8 atoms, 8×8×8 k-mesh, spin-polarised): 17 s on 16 vCPUs (Intel Xeon)."]}}